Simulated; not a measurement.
{"film": "Ru", "face": "Ru(0001)", "precursor": "Ru(EtCp)(dmpd)", "co_reactants": ["CH3CH2I", "H2"], "abbreviations": {"dmpd": "2,4-dimethylpentadienyl, C7H11", "Hdmpd": "2,4-dimethyl-1,3-pentadiene, C7H12", "EtCpH": "1-ethylcyclopentadiene, C7H10", "EtCp": "ethylcyclopentadienyl, C7H9"}, "about": "A calculated cycle of thermal atomic layer deposition (ALD), in growth on one face of the film itself, so it says nothing of nucleation on another material. Its values are calculated, and use a measurement only where they say so. The precursor and the process may never have been tried, and volatility wasn't calculated. * marks an adsorbed species, (g) a gas and (s) a solid. Formulas show which atoms are joined, and no multiple bonds.", "caveat": "In rev-vdW-DF2's tests of this slab with Cl, CO and an adatom, a finer k-mesh than the energies' moved an energy of adsorption by up to 0.01 eV (0.5%), a wider cell (where the site was the same) by 0.01 eV (0.6%), and more held layers by 0.07 eV (3.3%), where the percentages are of those energies' mean size.", "series": ["Thermal ALD on Ru(0001) with CH3CH2I and then H2, in which the metal's precursor changes", "Thermal ALD on Ru(0001) from Ru(EtCp)(dmpd), in which the co-reactant changes", "Thermal ALD from Ru(EtCp)(dmpd) and CH3CH2I and then H2, in which the film or its face changes"], "conditions": "Ru(EtCp)(dmpd) at 10 Pa for 2 s, then CH3CH2I at 100 Pa for 10 s, then H2 at 100 Pa for 10 s, each followed by 5 s in vacuum.", "method": {"slab": "The slab was cut from the crystal at rev-vdW-DF2's lattice (a = 2.711, c = 4.276 Å), and is 6.4 Å thick, with its lowest 50% of atoms held.", "dft": "Plane-wave PAW DFT in our DFT code. Each adsorbed fragment and each step was calculated alone on a slab about 11 to 14 Å wide. Learned potentials proposed poses and paths, and rev-vdW-DF2 gave the structures and the adsorbates' harmonic vibrations. r²SCAN+rVV10, optB88-vdW and RPBE are single points on those. optB88-vdW is close kin to rev-vdW-DF2, so their agreement shows little. RPBE has no dispersion, and can leave a molecule unbound on those structures, which acts as a false barrier to its landing, so its kinetics means little for bulky precursors.", "network": "The steps were listed by rule: the loss of each ligand, the scissions of small fragments, chosen transfers of H and of ligands, and the ways to volatile products. A step outside that list may be faster. A metal complex or silane that any of our cycles doses is taken only in the pose in which it lands, even where a step makes it on the face. Some have a form that is lower by 0.2 to about 2 eV, so such a step can be far too slow. A larger ligand breaks down only by the one or two routes that a rough search with the learned potential PET-MAD found easiest, and takes H in one order. That choice matters: for one Ru precursor, adding other cycles' carbon fragments cut the growth 7 to 600 times, and the precursor's own deposition thousands of times.", "rates": "Harmonic transition-state theory, on the adsorbates' own modes less a saddle's lowest, with those under 50 cm⁻¹ raised to that, and ideal gases with their full entropy. There's no tunnelling, and equivalent paths count once. Diffusion and a molecule's landing in its adsorbed state are assumed to have no barrier. An atom joins or leaves a solid, with no barrier, as a bare adatom. On a flat face a lone one usually lies well above the solid, so the last ligand may leave more easily at a real step or island. A metal atom can also do so with one of the face's O, as at a kink, and in a further run with one halogen. Either can give etching, which may or may not be real. Where DFT's layers of a compound film's own elements, or of Al or Zn, gather into islands, atoms also pass straight between those and the solids, which can speed etching as well as growth, though a step's values are a lone adatom's. Other atoms first have to leave theirs.", "simulation": "Our own mean-field rate equations, with 15 sites a nm² and nothing fitted to measurements, ran from the clean face for up to 100 cycles. Residues can go on building up for thousands, so even a growth that isn't marked as still changing may later fall, or stop. By-products never return, one with a metal, Si or B but no C or H leaves no faster than its vapour pressure in that functional allows (where it isn't also a reactant, and the calculated solids and 100 Pa of O2 can make it up; RPBE's is often many powers of ten above the others', and can give false etching), and the face keeps its structure. In a cycle, residues stay on top and block the face, and a solid that their chemical potentials favour is only noted. The precursor was also run by itself, on the steps that all its cycles on this face share, and once more with its metal's carbides, nitrides, oxides and phosphides free to grow and one atomic layer of the film within reach. Any carbon of its own can also become graphite, with no barrier, in a third such run, and in no other. In those three its own O, and its N except on a nitride, are crowded as its other fragments are. No other solid has a surface of its own, so the model can miss the growth of an oxide that ends a real window. The cycles ended sooner only where they repeated exactly, or were very slow to integrate. Any others are marked as still changing if their deposit varied by over 5% plus 0.005 atoms a nm² in the last 30, unless they swing. A swing's mean can depend on the time steps. Bare foreign adatoms that are under 1e-20 a site name no solid, unless the face also holds islands of them, or bare carbon chains.", "crowding": "A fragment's binding weakens as in DFT's layers of it, or of one with the same two or more atoms other than H, and steeply beyond the densest, which a small cell can make too sharp for a large ligand. Any other, and NH3, is raised by the layer's spreading pressure times its van der Waals footprint, and if it's volatile by at most its binding. Any attraction in DFT's layers is left out, unless single atoms gather into islands. A gas with a calculated vapour pressure counts as volatile above 1e-4 Pa, a sharp switch that can itself start or stop the growth. Only this cycle's own layers lend their curves, so another cycle on this face may crowd the same fragment differently. A molecule that may lie on top of the layer takes almost no room, so one that evaporates slowly can pile up past a layer. A metal complex's saddle is raised as its reactants are, and any other by the mean of its two sides. There are no hydrogen bonds between unlike species, so NH3 and H2O are hindered too much. In 5678 of our rev-vdW-DF2 calculations of a fragment or a saddle in a layer of another, made after this rule was chosen, the mean rise was 0.52 eV, and 0.80 eV by this rule, whose mean error was 0.50 eV (77% of the rises' mean size). 40% of those layers were of O, CO, Cl or F, and 75% on pure metals. A full layer can jam, since a step's products need their whole size in it, which can give a false lack of growth. Growth can be very sensitive to those sizes: making one residue 7% smaller cut one cycle's a hundredfold, and giving fragments that differ only in H their own sizes, in place of one, moved some onsets by over 200 K, in several functionals alike. The model also assumes that H crowds only H, that bare metal atoms crowd only each other, that a co-reactant's own O, N, halogen, Si, B, Al or Zn species crowd only each other (but for O beside a halide or oxide precursor), and that all the rest crowd each other. In DFT's layers those groups do crowd each other. The assumption stands in for a real layer's defects and for reactions on top of it, so the groups' amounts can add up to more than a real face holds. One further run has a single group. Where a layer was calculated in two cells, and its lone fragment binds more strongly in the wider one than in the narrower, that gain is left out, as is any smaller repulsion."}, "checks_against_measurements": ["This model missed our pass mark against published processes (70% of each outcome right, and temperatures within 50 K, better than guessing their median and 75% in order). So did an earlier version, whose cases guided its changes. It ran at its own doses, on flat faces, and is fitted to no case, but wasn't built blind to any. Growth counted, self-limited or not, at any temperature that the paper tried, unless one foreign solid stayed favoured. The figures are rev-vdW-DF2's. Its new cases are too few for a pass. Of 6 processes that grew the metal, it grew it in 3, but all of those are just old cases with one more dose. In 6 that grew an oxide or a nitride, it grew no metal, but nothing else either. For 7 precursors, its temperatures of decomposition were a mean 219 K from the published ones (42% of the absolute temperature; +162 K with its sign), or 120 K (23%; +40 K) if their carbon can become graphite, against 85 K for guessing their median. Many of the published ones are only upper bounds, and one is disputed. On the old cases, which are no test of the changes, it grew the metal in 19 of the 24 that did (RPBE in 4, and rev-vdW-DF2 in 2 if every adsorbate crowds every other), and wrongly in 3 of the 11 that didn't. It was off by 78 K (16%; +58 K) in 18 lowest reported temperatures of growth, against 47 K for guessing, and by 267 K (50%; +255 K) in 8 of decomposition, or 126 K (24%; +37 K) with graphite, against 86 K. Temperatures outside 50 to 650 °C count as those ends, and without graphite 9 of the 15 precursors didn't decompose below 650 °C. Most of the processes that grew the metal burn the ligands of Ru, Rh or Ir, and none confirms the model's growth from a chloride, or of a silicide or an aluminide.", "Against the tabulated enthalpies of 26 whole reactions of 12 precursors (halides, carbonyls and RuO₄), for each molecule of precursor, the mean absolute error was 1.57 eV (47% of the mean size) in rev-vdW-DF2, 1.59 (47%) in r²SCAN+rVV10, 1.94 (57%) in optB88-vdW and 1.76 (52%) in RPBE. Every one was too far uphill in every method, so the methods' spread doesn't show this error. VASP repeated three of them in all but RPBE, and was a further 0.05 to 0.36 eV uphill (2% to 13% of the error). In rev-vdW-DF2, 93 differences between them of over 0.3 eV (5.1 on average) were 15% off, and 95% had the right sign. So rev-vdW-DF2 missed our pass mark (0.5 eV and 15%). For 3 that burn two precursors' ligands, the mean absolute error was 5.53 eV (8.9% of the mean size) in rev-vdW-DF2, 4.46 (7.1%) in r²SCAN+rVV10, 5.67 (9.1%) in optB88-vdW and 4.88 (7.8%) in RPBE. So rev-vdW-DF2 missed our pass mark (the same).", "Against 15 barriers of small molecules on Ru, Rh, Ir and NiAl, derived from measurements (three are those of functionals that match molecular beams, one of them RPBE), the mean absolute error was 0.41 eV (46% of the mean size) in rev-vdW-DF2, 0.50 (55%) in r²SCAN+rVV10, 0.35 (39%) in optB88-vdW and 0.16 (18%) in RPBE. On average rev-vdW-DF2 put the 7 from the gas 0.56 eV (77%) too low, the 5 splittings on the surface 0.29 eV (31%) too low and the 3 recombinations 0.28 eV (22%) too high. In rev-vdW-DF2, 29 differences between them of over 0.2 eV (0.87 on average) were 58% off, and 86% had the right sign. So rev-vdW-DF2 missed our pass mark (0.2 eV and 25%, with differences under 50% off and 85% right in sign). RPBE met it. Trends between faces are barely tested. No measured case had a halogen, a precursor or a large ligand, or was on Mo or a silicide.", "Against 9 binding energies of H, O and small molecules on Ru, Rh and Ir, derived from measurements, the mean absolute error was 0.33 eV (29% of the mean size) in rev-vdW-DF2, 0.49 (43%) in r²SCAN+rVV10, 0.33 (29%) in optB88-vdW and 0.29 (25%) in RPBE. In rev-vdW-DF2, all of them were too strong. RPBE's error is mostly that of NH₃ and two alkanes, which it binds too weakly or not at all. In rev-vdW-DF2, 7 differences between them of over 0.2 eV (0.61 on average) were 25% off, and 100% had the right sign. So rev-vdW-DF2 missed our pass mark (0.2 eV and 25%, with differences under 50% off and 85% right in sign). Trends between faces are barely tested. No measured case had a halogen, a precursor or a large ligand, or was on Mo or a compound."], "this_network": {"fragments": 89, "steps": {"with a saddle": 103, "with an estimated top": 6, "dropped, since a fragment of theirs falls apart by itself": 2}, "layers": 9}, "how_steps_are_given": "Each functional's list is the reaction energy and the barrier (electronic, in eV), and log10 of the rate constant per second at 200, 300 and 400 °C. All are for the bare face, and count from reactants that lie apart, so crowding changes them. A rate is the constant times each reactant's coverage, and a landing's is for one site at its dose's pressure. The bonds and the prefactor are rev-vdW-DF2's, and the prefactor goes with the electronic barrier at 300 °C. The lists of fastest steps rank only scissions, chosen transfers and desorption, and not additions or most other reverse steps, which may be faster.", "cycle": {"simulation": "rev-vdW-DF2's at 425 °C", "outcome": "self-limited growth, with solid C favoured", "its last cycle's balance for each Ru atom, to two figures, without traces but with side reactions, which an endless supply of gas can make huge": "Ru(EtCp)(dmpd)(g) + 7.9 CH3CH2I(g) + 1.9 H2(g) → Ru(s) + 0.06 CH3CCH(g) + 10 C2H4(g) + 2.7 C2H2(g) + 2.9 I2(g) + 4 CH4(g) + 1.3 HI(g) + 0.86 I(g)", "doubt": "For its gases to leave at 425 °C, the model's crowding has to weaken their binding: I2's by at least 2.8 eV and I's by at least 1.6 eV. On a real face they may stay, or react in another way.", "route": "One closed route along that cycle's net flows, for one unit of Ru. Others run beside it, so its net reaction needn't be the balance. On balance this route takes up no CH3CH2I.", "net": {"reaction": "Ru(EtCp)(dmpd)(g) + 4 H2(g) → Ru(s) + 7 C2H4(g)", "electronic energy, and free energy at 200, 300 and 400 °C with each gas at 1 bar, in eV": {"rev-vdW-DF2": [2.35, 0.28, -0.22, -0.69], "r²SCAN+rVV10": [2.52, 0.45, -0.05, -0.52], "optB88-vdW": [2.12, 0.05, -0.45, -0.92], "RPBE": [0.84, -1.23, -1.73, -2.2]}, "agreement": "The functionals agree on the sign at 300 °C, where they differ by up to 1.68 eV, or 274% of its mean size.", "by_other_methods": {"about": "Enthalpy at 298 K, partly from measurement. The gases and the solid's free atoms are in each method, in Gaussians, with rev-vdW-DF2's vibrations. The atoms condense by their elements' measured enthalpies of sublimation (CRC Handbook, 2000), and a compound forms from its elements in rev-vdW-DF2. It has no spin–orbit coupling, whose lowering of a heavy atom would put deposition further downhill. No rate or simulation uses it. Against the tabulated enthalpies of 12 reductions of gaseous halides and oxides by H₂, the mean absolute error was 0.46 eV (20% of the mean size) in ωB97M-V, 0.55 (23%) in ωB97M(2) and 0.35 (15%) in CCSD(T). So ωB97M-V missed our pass mark (0.5 eV and 15%). On the 26 reactions by which the slabs' methods were checked, the mean absolute error was 0.72 eV (21% of the mean size) in ωB97M-V, 0.85 (25%) in ωB97M(2) and 0.32 (9.4%) in CCSD(T). On the 3 that burn ligands, the mean absolute error was 1.68 eV (2.7% of the mean size) in ωB97M-V, 1.68 (2.7%) in ωB97M(2) and 0.32 (2.1%) in CCSD(T) (on the 1 that gave a value). No scored case had Rh or Ir.", "enthalpy_at_25_°C_eV": {"CCSD(T)": 2.44, "ωB97M-V": 2.06, "ωB97M(2)": 3.0}}}, "doses": [{"dose": "Ru(EtCp)(dmpd)", "sum": "Ru(EtCp)(dmpd)(g) + 10/3 CCHCHC* + CCHC* → Ru(s) + 13/3 CCHCHC(C)CHC* + 22/3 H2(g)", "steps": [{"step": "Ru(EtCp)(dmpd)(g) → Ru(EtCp)(dmpd)*", "rev-vdW-DF2": [-1.49, 0.0, 3.7, 3.6, 3.6], "r²SCAN+rVV10": [-1.93, 0.0, 3.7, 3.6, 3.6], "optB88-vdW": [-1.49, 0.0, 3.7, 3.6, 3.6], "RPBE": [0.62, 0.62, -7.1, -5.9, -5.0]}, {"step": "Ru(EtCp)(dmpd)* → Ru(CH3C(CH)CHC(CH2)CH3)(EtCp)* + H*", "rev-vdW-DF2": [-2.95, 0.38, 10.8, 11.2, 11.5], "r²SCAN+rVV10": [-3.11, 0.36, 11.1, 11.4, 11.6], "optB88-vdW": [-2.75, 0.55, 9.0, 9.7, 10.2], "RPBE": [-1.98, 1.07, 3.5, 5.1, 6.3], "bonds_at_the_saddle": "C–H 1.45 Å", "log10_prefactor": 14.5}, {"step": "Ru(CH3C(CH)CHC(CH2)CH3)(EtCp)* → Ru(EtCp)* + CH3C(CH)CHC(CH2)CH3*", "rev-vdW-DF2": [-0.31, 0.37, 9.3, 9.9, 10.4], "r²SCAN+rVV10": [-0.4, 0.34, 9.7, 10.2, 10.6], "optB88-vdW": [-0.29, 0.43, 8.7, 9.4, 9.9], "RPBE": [-0.49, 0.33, 9.8, 10.3, 10.7], "bonds_at_the_saddle": "Ru–C 2.72 Å", "log10_prefactor": 13.2}, {"step": "Ru(EtCp)* → Ru(cyclo[C(CHCH3)CHCHCHCH])* + H*", "rev-vdW-DF2": [-0.16, 0.72, 6.3, 7.3, 8.1], "r²SCAN+rVV10": [-0.23, 0.71, 6.4, 7.4, 8.2], "optB88-vdW": [0.09, 0.83, 5.1, 6.3, 7.2], "RPBE": [0.87, 1.09, 2.3, 4.0, 5.3], "bonds_at_the_saddle": "C–H 1.62 Å", "log10_prefactor": 13.6}, {"step": "Ru(cyclo[C(CHCH3)CHCHCHCH])* → Ru* + cyclo[C(CHCH3)CHCHCHCH]*", "rev-vdW-DF2": [-0.47, 0.45, 7.8, 8.7, 9.4], "r²SCAN+rVV10": [-0.49, 0.44, 8.0, 8.9, 9.5], "optB88-vdW": [-0.51, 0.43, 8.1, 8.9, 9.6], "RPBE": [-0.56, 0.45, 7.9, 8.8, 9.4], "bonds_at_the_saddle": "Ru–C 2.54 Å", "log10_prefactor": 12.7}, {"step": "CH3C(CH)CHC(CH2)CH3* → CH3C(C)CHC(CH2)CH3* + H*", "rev-vdW-DF2": [-0.42, 0.18, 12.1, 12.3, 12.5], "r²SCAN+rVV10": [-0.47, 0.18, 12.1, 12.4, 12.5], "optB88-vdW": [-0.4, 0.21, 11.8, 12.1, 12.3], "RPBE": [-0.41, 0.2, 11.9, 12.2, 12.4], "bonds_at_the_saddle": "C–H 1.56 Å", "log10_prefactor": 13.9}, {"step": "CH3C(C)CHC(CH2)CH3* → CH3C(C)CHC(CH)CH3* + H*", "rev-vdW-DF2": [-0.51, 0.31, 10.9, 11.3, 11.6], "r²SCAN+rVV10": [-0.6, 0.26, 11.5, 11.8, 12.0], "optB88-vdW": [-0.42, 0.4, 10.0, 10.6, 11.0], "RPBE": [-0.48, 0.34, 10.6, 11.1, 11.4], "bonds_at_the_saddle": "C–H 1.48 Å", "log10_prefactor": 14.0}, {"step": "CH3C(C)CHC(CH)CH3* → CH3C(C)CHC(C)CH3* + H*", "rev-vdW-DF2": [-0.4, 0.16, 12.3, 12.5, 12.6], "r²SCAN+rVV10": [-0.44, 0.16, 12.4, 12.6, 12.7], "optB88-vdW": [-0.39, 0.19, 12.1, 12.3, 12.5], "RPBE": [-0.4, 0.17, 12.2, 12.4, 12.6], "bonds_at_the_saddle": "C–H 1.56 Å", "log10_prefactor": 13.9}, {"step": "cyclo[C(CHCH3)CHCHCHCH]* → cyclo[C(CHCH2)CHCHCHCH]* + H*", "rev-vdW-DF2": [-0.41, 0.56, 8.0, 8.8, 9.4], "r²SCAN+rVV10": [-0.52, 0.54, 8.2, 9.0, 9.6], "optB88-vdW": [-0.26, 0.66, 6.9, 7.9, 8.7], "RPBE": [-0.18, 0.69, 6.5, 7.6, 8.4], "bonds_at_the_saddle": "C–H 1.38 Å", "log10_prefactor": 13.7}, {"step": "cyclo[C(CHCH2)CHCHCHCH]* → cyclo[C(CHCH)CHCHCHCH]* + H*", "rev-vdW-DF2": [-0.18, 0.42, 9.8, 10.3, 10.7], "r²SCAN+rVV10": [-0.22, 0.42, 9.8, 10.4, 10.8], "optB88-vdW": [-0.1, 0.49, 9.0, 9.7, 10.2], "RPBE": [-0.09, 0.5, 8.9, 9.6, 10.1], "bonds_at_the_saddle": "C–H 1.59 Å", "log10_prefactor": 14.0}, {"step": "CH3C(C)CHC(C)CH3* → CH3C(C)CH* + CH3CC*", "rev-vdW-DF2": [0.49, 1.47, -1.6, 1.1, 2.9], "r²SCAN+rVV10": [0.43, 1.51, -2.0, 0.7, 2.6], "optB88-vdW": [0.57, 1.55, -2.4, 0.4, 2.4], "RPBE": [0.4, 1.47, -1.5, 1.1, 2.9], "bonds_at_the_saddle": "C–C 2.09 Å", "log10_prefactor": 14.0}, {"step": "cyclo[C(CHCH)CHCHCHCH]* → cyclo[C(CHC)CHCHCHCH]* + H*", "rev-vdW-DF2": [-0.24, 0.36, 10.5, 11.0, 11.4], "r²SCAN+rVV10": [-0.29, 0.35, 10.5, 11.0, 11.4], "optB88-vdW": [-0.18, 0.4, 10.0, 10.6, 11.0], "RPBE": [-0.21, 0.38, 10.2, 10.8, 11.2], "bonds_at_the_saddle": "C–H 1.61 Å", "log10_prefactor": 14.1}, {"step": "cyclo[C(CHC)CHCHCHCH]* → CHCHCHC(CH)CHC*", "rev-vdW-DF2": [0.29, 0.95, 3.1, 4.8, 6.0], "r²SCAN+rVV10": [0.22, 1.0, 2.5, 4.3, 5.5], "optB88-vdW": [0.44, 1.01, 2.5, 4.2, 5.5], "RPBE": [0.43, 1.0, 2.5, 4.3, 5.5], "bonds_at_the_saddle": "C–C 1.99 Å", "log10_prefactor": 13.1}, {"step": "CHCHCHC(CH)CHC* → CCHCHC(CH)CHC* + H*", "rev-vdW-DF2": [-0.34, 0.25, 11.5, 11.8, 12.1], "r²SCAN+rVV10": [-0.38, 0.25, 11.5, 11.8, 12.1], "optB88-vdW": [-0.31, 0.27, 11.2, 11.6, 11.9], "RPBE": [-0.33, 0.25, 11.4, 11.8, 12.0], "bonds_at_the_saddle": "C–H 1.60 Å", "log10_prefactor": 14.0}, {"step": "CCHCHC(CH)CHC* → CCHCHC(C)CHC* + H*", "rev-vdW-DF2": [-0.23, 0.34, 10.6, 11.2, 11.6], "r²SCAN+rVV10": [-0.27, 0.39, 10.1, 10.7, 11.2], "optB88-vdW": [-0.18, 0.29, 11.2, 11.6, 12.0], "RPBE": [-0.19, 0.18, 12.4, 12.6, 12.8], "bonds_at_the_saddle": "C–H 1.61 Å", "log10_prefactor": 14.2}, {"step": "CH3C(C)CH* → CH3C(C)C* + H*", "rev-vdW-DF2": [0.07, 0.63, 7.6, 8.6, 9.3], "r²SCAN+rVV10": [0.05, 0.65, 7.5, 8.5, 9.2], "optB88-vdW": [0.16, 0.71, 6.8, 7.9, 8.7], "RPBE": [0.14, 0.7, 6.9, 8.0, 8.7], "bonds_at_the_saddle": "C–H 1.66 Å", "log10_prefactor": 14.2}, {"step": "CH3C(C)C* → CH3CC* + C*", "rev-vdW-DF2": [-0.26, 0.82, 5.0, 6.5, 7.6], "r²SCAN+rVV10": [-0.4, 0.82, 5.1, 6.6, 7.6], "optB88-vdW": [-0.23, 0.82, 5.0, 6.5, 7.6], "RPBE": [-0.21, 0.84, 4.9, 6.4, 7.5], "bonds_at_the_saddle": "C–C 2.05 Å", "log10_prefactor": 13.8}, {"step": "CH3CC* → CH3C* + C*", "times": "2", "rev-vdW-DF2": [-0.33, 0.95, 3.1, 4.8, 6.0], "r²SCAN+rVV10": [-0.43, 0.98, 2.9, 4.6, 5.9], "optB88-vdW": [-0.35, 0.95, 3.2, 4.9, 6.1], "RPBE": [-0.28, 0.96, 3.0, 4.7, 5.9], "bonds_at_the_saddle": "C–C 2.07 Å", "log10_prefactor": 13.2}, {"step": "CCHC* → CHC* + C*", "rev-vdW-DF2": [-0.33, 0.91, 4.3, 5.9, 7.1], "r²SCAN+rVV10": [-0.47, 0.86, 4.7, 6.3, 7.4], "optB88-vdW": [-0.3, 0.95, 3.9, 5.6, 6.8], "RPBE": [-0.27, 0.96, 3.7, 5.5, 6.7], "bonds_at_the_saddle": "C–C 1.90 Å", "log10_prefactor": 13.9}, {"step": "CH3C* → CH2C* + H*", "times": "2", "rev-vdW-DF2": [-0.1, 0.47, 8.3, 8.9, 9.4], "r²SCAN+rVV10": [-0.18, 0.42, 8.8, 9.3, 9.8], "optB88-vdW": [-0.01, 0.56, 7.3, 8.1, 8.7], "RPBE": [0.08, 0.64, 6.5, 7.5, 8.2], "bonds_at_the_saddle": "C–H 1.61 Å", "log10_prefactor": 13.1}, {"step": "CH2C* → CHC* + H*", "times": "2", "rev-vdW-DF2": [-0.1, 0.81, 6.2, 7.5, 8.4], "r²SCAN+rVV10": [-0.18, 0.77, 6.6, 7.8, 8.7], "optB88-vdW": [0.03, 0.94, 4.8, 6.3, 7.4], "RPBE": [0.05, 0.93, 4.9, 6.4, 7.4], "bonds_at_the_saddle": "C–H 1.48 Å", "log10_prefactor": 14.6}, {"step": "C* + H* → CH*", "times": "1/3", "rev-vdW-DF2": [-0.05, 0.79, 4.9, 6.4, 7.5], "r²SCAN+rVV10": [0.04, 0.86, 4.2, 5.8, 7.0], "optB88-vdW": [-0.11, 0.79, 5.0, 6.4, 7.5], "RPBE": [-0.12, 0.78, 5.1, 6.6, 7.6], "bonds_at_the_saddle": "C–H 1.62 Å", "log10_prefactor": 13.4}, {"step": "CH* + C* → CHC*", "times": "1/3", "rev-vdW-DF2": [0.3, 1.35, -1.4, 1.1, 2.9], "r²SCAN+rVV10": [0.41, 1.48, -2.8, 0.0, 1.9], "optB88-vdW": [0.32, 1.36, -1.5, 1.1, 2.8], "RPBE": [0.26, 1.31, -0.9, 1.5, 3.2], "bonds_at_the_saddle": "C–C 2.12 Å", "log10_prefactor": 13.0}, {"step": "CCHCHC* + CHC* → CCHCHCCHC*", "times": "10/3", "rev-vdW-DF2": [0.03, 1.13, 0.9, 3.0, 4.5], "r²SCAN+rVV10": [0.11, 1.23, -0.1, 2.2, 3.8], "optB88-vdW": [-0.01, 1.15, 0.8, 2.9, 4.4], "RPBE": [0.05, 1.18, 0.4, 2.6, 4.2], "bonds_at_the_saddle": "C–C 1.89 Å", "log10_prefactor": 13.0}, {"step": "CCHCHCCHC* + C* → CCHCHC(C)CHC*", "times": "10/3", "rev-vdW-DF2": [0.17, 1.16, 0.6, 2.7, 4.3], "r²SCAN+rVV10": [0.28, 1.32, -1.2, 1.3, 3.0], "optB88-vdW": [0.17, 1.07, 1.5, 3.5, 4.9], "RPBE": [0.19, 1.01, 2.1, 4.0, 5.3], "bonds_at_the_saddle": "C–C 2.16 Å", "log10_prefactor": 12.9}, {"step": "2 H* → H2*, with no saddle by assumption", "times": "22/3", "note": "Many starts of H2* fell apart as they relaxed on the learned potential PET-MAD, so the simulation lets it split and rejoin with no saddle, beside any path that has one. DFT didn't test that.", "reaction_energy_eV": {"rev-vdW-DF2": 0.71, "r²SCAN+rVV10": 0.77, "optB88-vdW": 0.67, "RPBE": 0.66}}, {"step": "H2* → H2(g)", "times": "22/3", "rev-vdW-DF2": [0.52, 0.52, 9.1, 9.9, 10.5], "r²SCAN+rVV10": [0.69, 0.69, 7.3, 8.5, 9.3], "optB88-vdW": [0.44, 0.44, 9.9, 10.6, 11.1], "RPBE": [0.28, 0.28, 11.6, 12.0, 12.3], "log10_prefactor": 14.5}, {"step": "Ru* → Ru(s)", "reaction_energy_eV": {"rev-vdW-DF2": -1.34, "r²SCAN+rVV10": -1.37, "optB88-vdW": -1.26, "RPBE": -1.24}}]}, {"dose": "H2", "sum": "13/3 CCHCHC(C)CHC* + 34/3 H2(g) → 10/3 CCHCHC* + 7 C2H4(g) + CCHC*", "steps": [{"step": "H2(g) → H2*", "times": "34/3", "rev-vdW-DF2": [-0.52, 0.0, 5.8, 5.7, 5.7], "r²SCAN+rVV10": [-0.69, 0.0, 5.8, 5.7, 5.7], "optB88-vdW": [-0.44, 0.0, 5.8, 5.7, 5.7], "RPBE": [-0.28, 0.0, 5.8, 5.7, 5.7]}, {"step": "H2* → 2 H*, with no saddle by assumption", "times": "34/3", "note": "Many starts of H2* fell apart as they relaxed on the learned potential PET-MAD, so the simulation lets it split and rejoin with no saddle, beside any path that has one. DFT didn't test that.", "reaction_energy_eV": {"rev-vdW-DF2": -0.71, "r²SCAN+rVV10": -0.77, "optB88-vdW": -0.67, "RPBE": -0.66}}, {"step": "CCHCHC(C)CHC* + H* → CCHCHC(CH)CHC*", "times": "13/3", "rev-vdW-DF2": [0.23, 0.57, 7.3, 8.4, 9.2], "r²SCAN+rVV10": [0.27, 0.66, 6.3, 7.6, 8.6], "optB88-vdW": [0.18, 0.47, 8.4, 9.3, 10.0], "RPBE": [0.19, 0.37, 9.4, 10.2, 10.7], "bonds_at_the_saddle": "C–H 1.61 Å", "log10_prefactor": 13.5}, {"step": "CCHCHC(CH)CHC* → CCHCHCCHC* + CH*", "times": "13/3", "rev-vdW-DF2": [-0.44, 0.61, 7.0, 8.1, 9.0], "r²SCAN+rVV10": [-0.51, 0.71, 5.9, 7.2, 8.2], "optB88-vdW": [-0.47, 0.52, 8.0, 8.9, 9.6], "RPBE": [-0.5, 0.42, 9.0, 9.8, 10.4], "bonds_at_the_saddle": "C–C 1.93 Å", "log10_prefactor": 13.5}, {"step": "CCHCHCCHC* → CCHCHC* + CHC*", "times": "13/3", "rev-vdW-DF2": [-0.03, 1.11, 2.3, 4.3, 5.7], "r²SCAN+rVV10": [-0.11, 1.12, 2.2, 4.2, 5.6], "optB88-vdW": [0.01, 1.16, 1.7, 3.8, 5.3], "RPBE": [-0.05, 1.13, 2.1, 4.1, 5.6], "bonds_at_the_saddle": "C–C 1.89 Å", "log10_prefactor": 14.0}, {"step": "CCHCHC* → CHCHC* + C*", "rev-vdW-DF2": [0.28, 1.3, -0.4, 1.9, 3.6], "r²SCAN+rVV10": [0.14, 1.3, -0.4, 2.0, 3.6], "optB88-vdW": [0.3, 1.33, -0.7, 1.7, 3.4], "RPBE": [0.34, 1.35, -1.0, 1.5, 3.2], "bonds_at_the_saddle": "C–C 2.00 Å", "log10_prefactor": 13.4}, {"step": "CHCHC* → CCHC* + H*", "rev-vdW-DF2": [0.09, 0.65, 7.6, 8.6, 9.3], "r²SCAN+rVV10": [0.06, 0.66, 7.5, 8.5, 9.2], "optB88-vdW": [0.17, 0.73, 6.7, 7.9, 8.7], "RPBE": [0.14, 0.7, 7.0, 8.1, 8.9], "bonds_at_the_saddle": "C–H 1.67 Å", "log10_prefactor": 14.3}, {"step": "CH* → C* + H*", "times": "5/3", "rev-vdW-DF2": [0.05, 0.84, 5.2, 6.6, 7.6], "r²SCAN+rVV10": [-0.04, 0.82, 5.4, 6.8, 7.8], "optB88-vdW": [0.11, 0.9, 4.6, 6.1, 7.2], "RPBE": [0.12, 0.9, 4.7, 6.2, 7.2], "bonds_at_the_saddle": "C–H 1.62 Å", "log10_prefactor": 14.1}, {"step": "CH* + C* → CHC*", "times": "8/3", "values": "as above"}, {"step": "CHC* + H* → CH2C*", "times": "7", "rev-vdW-DF2": [0.1, 0.9, 3.8, 5.4, 6.6], "r²SCAN+rVV10": [0.18, 0.94, 3.3, 5.1, 6.3], "optB88-vdW": [-0.03, 0.91, 3.7, 5.4, 6.6], "RPBE": [-0.05, 0.89, 3.9, 5.6, 6.8], "bonds_at_the_saddle": "C–H 1.48 Å", "log10_prefactor": 13.4}, {"step": "CH2C* + H* → CH2CH*", "times": "7", "rev-vdW-DF2": [0.52, 0.62, 6.5, 7.7, 8.5], "r²SCAN+rVV10": [0.57, 0.66, 6.1, 7.3, 8.2], "optB88-vdW": [0.5, 0.62, 6.5, 7.7, 8.5], "RPBE": [0.49, 0.6, 6.7, 7.8, 8.6], "bonds_at_the_saddle": "C–H 1.52 Å", "log10_prefactor": 13.1}, {"step": "CH2CH* + H* → C2H4*", "times": "7", "rev-vdW-DF2": [0.31, 0.59, 6.7, 7.9, 8.7], "r²SCAN+rVV10": [0.35, 0.62, 6.4, 7.6, 8.4], "optB88-vdW": [0.27, 0.59, 6.7, 7.9, 8.7], "RPBE": [0.28, 0.58, 6.8, 8.0, 8.7], "bonds_at_the_saddle": "C–H 1.57 Å", "log10_prefactor": 13.1}, {"step": "C2H4* → C2H4(g)", "times": "7", "rev-vdW-DF2": [1.45, 1.45, 1.4, 4.1, 6.0], "r²SCAN+rVV10": [1.72, 1.72, -1.5, 1.7, 3.9], "optB88-vdW": [1.28, 1.28, 3.3, 5.6, 7.3], "RPBE": [0.53, 0.53, 11.2, 12.2, 12.9], "log10_prefactor": 16.9}]}]}, "competing_reactions": {"fastest_steps_of_each_reactant_and_ligand": {"Ru(EtCp)(dmpd)*": [{"step": "Ru(EtCp)(dmpd)* → Ru(CH3C(CH)CHC(CH2)CH3)(EtCp)* + H*", "values": "as above"}, {"step": "Ru(EtCp)(dmpd)* → Ru(cyclo[C(CHCH3)CHCHCHCH])(dmpd)* + H*", "rev-vdW-DF2": [-2.78, 0.31, 10.2, 10.6, 10.9], "r²SCAN+rVV10": [-3.01, 0.33, 9.9, 10.4, 10.7], "optB88-vdW": [-2.47, 0.43, 8.9, 9.5, 10.0], "RPBE": [-1.11, 0.55, 7.6, 8.4, 9.1], "bonds_at_the_saddle": "C–H 1.43 Å", "log10_prefactor": 13.3}, {"step": "Ru(EtCp)(dmpd)* → Ru(EtCp)* + dmpd*", "note": "Its top isn't a converged saddle, but is held where a learned potential's was.", "rev-vdW-DF2": [-2.82, 0.77, 5.0, 6.3, 7.2], "r²SCAN+rVV10": [-3.05, 0.83, 4.3, 5.8, 6.8], "optB88-vdW": [-2.63, 0.8, 4.6, 6.0, 7.0], "RPBE": [-2.04, 0.89, 3.7, 5.3, 6.3], "log10_prefactor": 13.1}, {"step": "Ru(EtCp)(dmpd)* → Ru(EtCp)(dmpd)(g)", "rev-vdW-DF2": [1.49, 1.49, 1.3, 4.0, 6.0], "r²SCAN+rVV10": [1.93, 1.93, -3.4, 0.2, 2.7], "optB88-vdW": [1.49, 1.49, 1.3, 4.0, 6.0], "RPBE": [-0.62, 0.0, 13.0, 13.1, 13.1], "log10_prefactor": 17.2}], "CH3CH2I*": [{"step": "CH3CH2I* → C2H5* + I*", "note": "In DFT further bonds parted beyond its top.", "rev-vdW-DF2": [-1.63, 0.1, 12.6, 12.7, 12.8], "r²SCAN+rVV10": [-1.84, 0.13, 12.3, 12.5, 12.6], "optB88-vdW": [-1.51, 0.11, 12.5, 12.7, 12.7], "RPBE": [-1.32, 0.16, 12.0, 12.2, 12.4], "bonds_at_the_saddle": "C–I 2.59 Å", "log10_prefactor": 13.6}, {"step": "CH3CH2I* → C2H4* + H* + I*", "note": "In DFT further bonds parted beyond its top. No minimum was found for CH2CH2I*, whose pieces stand for it.", "rev-vdW-DF2": [-2.09, 0.1, 12.6, 12.7, 12.8], "r²SCAN+rVV10": [-2.39, 0.13, 12.3, 12.5, 12.6], "optB88-vdW": [-1.86, 0.11, 12.5, 12.6, 12.7], "RPBE": [-1.54, 0.17, 12.0, 12.2, 12.3], "bonds_at_the_saddle": "C–H 1.17 Å", "log10_prefactor": 13.6}, {"step": "CH3CH2I* → CH3CH2I(g)", "rev-vdW-DF2": [1.43, 1.43, 1.5, 4.0, 5.7], "r²SCAN+rVV10": [1.64, 1.64, -0.8, 2.1, 4.1], "optB88-vdW": [1.4, 1.4, 1.8, 4.3, 6.0], "RPBE": [0.44, 0.44, 12.0, 12.7, 13.1], "log10_prefactor": 16.6}], "H2*": [{"step": "H2* → 2 H*", "rev-vdW-DF2": [-0.71, 0.04, 13.0, 13.1, 13.1], "r²SCAN+rVV10": [-0.77, 0.02, 13.0, 13.1, 13.1], "optB88-vdW": [-0.67, 0.05, 13.0, 13.1, 13.1], "RPBE": [-0.66, 0.04, 13.0, 13.1, 13.1], "bonds_at_the_saddle": "H–H 1.18 Å", "log10_prefactor": 13.4}, {"step": "H2* → H2(g)", "values": "as above"}], "dmpd*": [{"step": "dmpd* → CH3C(CH)CHC(CH2)CH3* + H*", "rev-vdW-DF2": [-0.44, 0.32, 10.8, 11.2, 11.5], "r²SCAN+rVV10": [-0.46, 0.3, 11.1, 11.5, 11.7], "optB88-vdW": [-0.41, 0.39, 10.1, 10.6, 11.0], "RPBE": [-0.43, 0.35, 10.5, 11.0, 11.3], "bonds_at_the_saddle": "C–H 1.56 Å", "log10_prefactor": 14.1}], "(EtCp)*": [{"step": "(EtCp)* → cyclo[C(CHCH3)CHCHCHCH]* + H*", "rev-vdW-DF2": [-0.63, 0.17, 12.1, 12.3, 12.4], "r²SCAN+rVV10": [-0.68, 0.17, 12.1, 12.2, 12.4], "optB88-vdW": [-0.57, 0.24, 11.4, 11.7, 11.9], "RPBE": [-0.48, 0.24, 11.3, 11.6, 11.8], "bonds_at_the_saddle": "C–H 1.46 Å", "log10_prefactor": 13.7}]}, "the_precursor_alone": {"about": "One dose and purge of the precursor on the clean face at 400 °C, in rev-vdW-DF2's simulation.", "gases_given_off_less_taken_up_per_nm2": {"H2(g)": 9.0, "Ru(EtCp)(dmpd)(g)": -1.3}, "left_on_each_nm2": {"CCHCHC*": 2.2, "CCHCHC(C)CHC*": 1.1, "CCHC*": 0.38, "CCHCHCCHC*": 0.095}, "one_of_its_routes": "Ru(EtCp)(dmpd)(g) → Ru(s) + CCHCHC(C)CHC* + CCHCHC* + CCHC* + 7 H2(g)", "steps": [{"step": "Ru(EtCp)(dmpd)(g) → Ru(EtCp)(dmpd)*", "values": "as above"}, {"step": "Ru(EtCp)(dmpd)* → Ru(CH3C(CH)CHC(CH2)CH3)(EtCp)* + H*", "values": "as above"}, {"step": "Ru(CH3C(CH)CHC(CH2)CH3)(EtCp)* → Ru(EtCp)* + CH3C(CH)CHC(CH2)CH3*", "values": "as above"}, {"step": "Ru(EtCp)* → Ru(cyclo[C(CHCH3)CHCHCHCH])* + H*", "values": "as above"}, {"step": "Ru(cyclo[C(CHCH3)CHCHCHCH])* → Ru* + cyclo[C(CHCH3)CHCHCHCH]*", "values": "as above"}, {"step": "CH3C(CH)CHC(CH2)CH3* → CH3C(C)CHC(CH2)CH3* + H*", "values": "as above"}, {"step": "CH3C(C)CHC(CH2)CH3* → CH3C(C)CHC(CH)CH3* + H*", "values": "as above"}, {"step": "CH3C(C)CHC(CH)CH3* → CH3C(C)CHC(C)CH3* + H*", "values": "as above"}, {"step": "cyclo[C(CHCH3)CHCHCHCH]* → cyclo[C(CHCH2)CHCHCHCH]* + H*", "values": "as above"}, {"step": "cyclo[C(CHCH2)CHCHCHCH]* → cyclo[C(CHCH)CHCHCHCH]* + H*", "values": "as above"}, {"step": "CH3C(C)CHC(C)CH3* → CH3C(C)CH* + CH3CC*", "values": "as above"}, {"step": "cyclo[C(CHCH)CHCHCHCH]* → cyclo[C(CHC)CHCHCHCH]* + H*", "values": "as above"}, {"step": "cyclo[C(CHC)CHCHCHCH]* → CHCHCHC(CH)CHC*", "values": "as above"}, {"step": "CHCHCHC(CH)CHC* → CCHCHC(CH)CHC* + H*", "values": "as above"}, {"step": "CCHCHC(CH)CHC* → CCHCHC(C)CHC* + H*", "values": "as above"}, {"step": "CH3C(C)CH* → CH3C(C)C* + H*", "values": "as above"}, {"step": "CH3C(C)C* → CH3CC* + C*", "values": "as above"}, {"step": "CH3CC* → CH3C* + C*", "times": "2", "values": "as above"}, {"step": "CH3C* → CH2C* + H*", "times": "2", "values": "as above"}, {"step": "CH2C* → CHC* + H*", "times": "2", "values": "as above"}, {"step": "CHC* + C* → CCHC*", "times": "2", "rev-vdW-DF2": [0.33, 1.23, 0.0, 2.3, 3.9], "r²SCAN+rVV10": [0.47, 1.34, -1.1, 1.4, 3.1], "optB88-vdW": [0.3, 1.25, -0.1, 2.2, 3.8], "RPBE": [0.27, 1.23, 0.1, 2.3, 3.9], "bonds_at_the_saddle": "C–C 1.90 Å", "log10_prefactor": 13.1}, {"step": "CCHC* + H* → CHCHC*", "rev-vdW-DF2": [-0.09, 0.56, 7.3, 8.3, 9.1], "r²SCAN+rVV10": [-0.06, 0.6, 6.9, 8.0, 8.8], "optB88-vdW": [-0.17, 0.56, 7.3, 8.4, 9.1], "RPBE": [-0.14, 0.56, 7.3, 8.4, 9.1], "bonds_at_the_saddle": "C–H 1.67 Å", "log10_prefactor": 13.3}, {"step": "CHCHC* + C* → CCHCHC*", "rev-vdW-DF2": [-0.28, 1.02, 2.0, 3.9, 5.3], "r²SCAN+rVV10": [-0.14, 1.16, 0.5, 2.7, 4.2], "optB88-vdW": [-0.3, 1.04, 1.8, 3.8, 5.1], "RPBE": [-0.34, 1.01, 2.1, 4.0, 5.4], "bonds_at_the_saddle": "C–C 2.00 Å", "log10_prefactor": 12.9}, {"step": "2 H* → H2*, with no saddle by assumption", "times": "7", "values": "as above"}, {"step": "H2* → H2(g)", "times": "7", "values": "as above"}, {"step": "Ru* → Ru(s)", "values": "as above"}]}, "by_thermodynamics": {"about": "Each reactant's most favourable overall reaction by itself or with the film, whatever its rate, among the calculated solids and this network's gases, by rev-vdW-DF2's free energy at 300 °C.", "Ru(EtCp)(dmpd)": {"reaction": "Ru(EtCp)(dmpd)(g) → Ru(s) + 9 C(s) + 5 CH4(g)", "electronic energy, and free energy at 200, 300 and 400 °C with each gas at 1 bar, in eV": {"rev-vdW-DF2": [-5.27, -7.92, -8.41, -8.88], "r²SCAN+rVV10": [-5.35, -8.01, -8.5, -8.97], "optB88-vdW": [-5.42, -8.07, -8.56, -9.03], "RPBE": [-4.61, -7.27, -7.76, -8.23]}, "agreement": "The functionals agree on the sign at 300 °C, where they differ by up to 0.80 eV, or 10% of its mean size."}, "CH3CH2I": {"reaction": "CH3CH2I(g) → C(s) + CH4(g) + HI(g)", "electronic energy, and free energy at 200, 300 and 400 °C with each gas at 1 bar, in eV": {"rev-vdW-DF2": [-0.24, -0.93, -1.03, -1.14], "r²SCAN+rVV10": [-0.23, -0.91, -1.02, -1.12], "optB88-vdW": [-0.24, -0.92, -1.03, -1.14], "RPBE": [-0.18, -0.86, -0.97, -1.08]}, "agreement": "The functionals agree on the sign at 300 °C, where they differ by up to 0.06 eV, or 6% of its mean size."}, "H2": "none"}, "decomposition_in_the_gas": {"method": "Single points in Gaussian bases in our DFT code, on PBE0-D3(BJ) structures, for the single steps that a search with the learned potential OrbMol-v2 found likeliest. Saddles have transition-state theory's rates, and bonds that break without one a ceiling, from rejoining at every collision. The rates are for 10 Pa of the vapour in 100 Pa of N2, and are forward ones alone, so less is lost where the products rejoin. Surfaces, chains and routes of several steps aren't counted, and can be far faster. Against 5 measured rates of silanes' and aluminium alkyls' eliminations at high pressure, the rates were off by a mean factor of 18.1 in ωB97M-V, 19.8 in PBE0-D3(BJ) and 86.0 in r²SCAN-D4. As free-energy barriers, in ωB97M-V, 8 differences between them of over 0.2 eV (0.68 on average) were 29% off, and 100% had the right sign. So ωB97M-V missed our pass mark (tenfold, with differences under 50% off and 85% right in sign). No transition metal's rate was checked, nor the slowing at low pressure. These rates aren't in the simulation.", "Ru(EtCp)(dmpd)": {"fastest_at_400_°C": "Ru(EtCp)(dmpd) → Ru(cyclo[C(CH2)CHCHCHCH])(dmpd) + CH3", "log10 of a ceiling on the calculated channels' forward rate per second at 200, 300 and 400 °C": {"ωB97M-V": [-18.6, -11.9, -7.2], "PBE0-D3(BJ)": [-16.9, -10.5, -6.0], "r²SCAN-D4": [-13.4, -7.6, -3.6], "ωB97M(2)": [-18.8, -12.1, -7.4]}}, "CH3CH2I": {"fastest_at_400_°C": "CH3CH2I → C2H5 + I", "log10 of a ceiling on the calculated channels' forward rate per second at 200, 300 and 400 °C": {"ωB97M-V": [-9.1, -5.1, -2.4], "PBE0-D3(BJ)": [-9.4, -5.3, -2.5], "r²SCAN-D4": [-8.0, -4.2, -1.5], "ωB97M(2)": [-10.2, -6.0, -3.1], "CCSD(T)": [-10.0, -5.8, -3.0]}}, "H2": {"fastest_at_400_°C": "H2 → 2 H", "log10 of a ceiling on the calculated channels' forward rate per second at 200, 300 and 400 °C": {"ωB97M-V": [-39.8, -31.6, -25.8], "PBE0-D3(BJ)": [-38.0, -30.1, -24.5], "r²SCAN-D4": [-39.4, -31.3, -25.6], "ωB97M(2)": [-39.8, -31.6, -25.8], "CCSD(T)": [-40.2, -31.9, -26.1]}}}}, "simulated_growth": {"about": "Simulated every 25 °C. Growth is the metal's atoms a nm² in the last cycle, and counts from 0.15. It's unlimited, as in chemical vapour deposition, if it's over 30 or if a dose of the precursor by itself still deposits over a quarter as much after 200 to 1,900 s of it, on the shared steps, which lack any traps or routes that this cycle's add. That deposit may then still be changing, by tenfold or more. What one reactant deposits otherwise is named at about that share, and etching is a net loss of the metal. Such rates assume an endless supply of gas. Self-limited growth needn't be saturated, since the cycle may clear the residues that stop a reactant by itself. A window is where growth is self-limited, the metal's share of the deposit is within 9 at.% of the film's, the precursor doesn't go on depositing with its residues, and no foreign solid is named. One is named only if it's favoured at the end of every dose (in unlimited growth, of the precursor's), among the elements and the incomplete set of compounds, nearly all binary, that were calculated. The face also has to hold over one atom a nm² of each of its foreign elements, even if only in whole ligands, so a solid may be favoured within a window too. Of several, the one that gains most for each of its atoms is named, though another may be more stable. All four functionals put every checked deposition from a halide, a carbonyl or RuO4 too far uphill, by about half of its enthalpy's mean size, so a lack of growth, or etching, may be false even where they agree.", "doubt": "The precursor's carbon has no sink in the model's main runs, so any that stays shuts the face, and limits the growth by assumption. A lack of deposition by the precursor alone, or a window's upper end, is therefore no sign that it's stable. In the other limit, if its carbon can also become graphite with no barrier, which may be too easy, the precursor alone first goes on depositing at 250 °C in rev-vdW-DF2. Only bare C atoms and chains become graphite, so any other fragments can jam the face, and delay that by over 100 K.", "rev-vdW-DF2": {"outcomes": {"50 to 400 °C": "no growth of Ru, with solid C favoured", "425 to 650 °C": "self-limited growth, with solid C favoured"}, "°C": [100, 150, 200, 250, 300, 350, 400], "Ru in a cycle": [0, 0.01, 0, 0, 0.012, 0.065, 0.12], "Ru from the precursor alone, with no sink for its carbon": [0, 0, 0, 0, 0, 0, 0], "Ru from the precursor alone, if its residues can form solids, and its carbon graphite, with no barrier": [0, 0, 0, 1.5, 3.6, 25, 530], "C left in broken ligands by its first dose": [20, 20, 20, 19, 19, 19, 19], "at_400_°C_where_the_cycles_give_no_growth": {"left_on_each_nm2": {"I*": 6.8, "CCHCHC*": 2.8, "CCHC*": 0.8, "CCHCHC(C)CHC*": 0.37}, "most_limiting_step": "CH3* + H* → CH4*, in the dose and purge of H2. Its barrier on the bare face is 1.16 eV. Made ten times faster both ways, it raises the growth a few cycles later from 0.12 to 0.8, the most of 36 tried that pile up no residue. Over the last 20 of 200 more cycles the mean growth is 0.8 with that haste, and 0.12 without."}}, "r²SCAN+rVV10": {"outcomes": {"50 to 275 °C": "no growth of Ru, with solid C favoured", "300 to 650 °C": "self-limited growth, with solid C favoured"}, "°C": [100, 150, 200, 250, 300, 350, 400], "Ru in a cycle": [0, 0, 0, 0, 0.5, 0.46, 0.69], "Ru from the precursor alone, with no sink for its carbon": [0, 0, 0, 0, 0, 0, 0], "Ru from the precursor alone, if its residues can form solids, and its carbon graphite, with no barrier": [0, 0, 0, 0, 1.6, 4.0, 42], "still_changing_in_the_last_cycle": "175 °C", "C left in broken ligands by its first dose": [21, 20, 20, 20, 19, 19, 19], "at_275_°C_where_the_cycles_give_no_growth": {"left_on_each_nm2": {"I*": 6.9, "CCHCHC*": 4.0, "C*": 0.2, "CCHC*": 0.073}, "most_limiting_step": "CH3* + H* → CH4*, in the dose and purge of H2. Its barrier on the bare face is 1.28 eV. Made ten times faster both ways, it raises the growth a few cycles later from 0.06 to 1.3, the most of 30 tried that pile up no residue. Over the last 20 of 200 more cycles the mean growth is 1.3 with that haste, and 0.06 without."}}, "optB88-vdW": {"outcomes": {"50 to 400 °C": "no growth of Ru, with solid C favoured", "425 to 650 °C": "self-limited growth, with solid C favoured"}, "°C": [100, 150, 200, 250, 300, 350, 400], "Ru in a cycle": [0, 0, 0.0074, 0, 0.03, 0.085, 0.15], "Ru from the precursor alone, with no sink for its carbon": [0, 0, 0, 0, 0, 0, 0], "Ru from the precursor alone, if its residues can form solids, and its carbon graphite, with no barrier": [0, 0, 0, 1.2, 3.9, 30, 380], "C left in broken ligands by its first dose": [18, 18, 18, 18, 18, 18, 18], "at_400_°C_where_the_cycles_give_no_growth": {"left_on_each_nm2": {"I*": 6.7, "CCHCHC*": 2.5, "CCHC*": 0.59, "C*": 0.53}, "most_limiting_step": "CH3* + H* → CH4*, in the dose and purge of H2. Its barrier on the bare face is 1.06 eV. Made ten times faster both ways, it raises the growth a few cycles later from 0.15 to 0.88, the most of 38 tried that pile up no residue. Over the last 20 of 200 more cycles the mean growth is 0.88 with that haste, and 0.15 without."}}, "RPBE": {"outcomes": {"50 °C": "no growth of Ru, with solid C favoured", "75 to 100 °C": "no growth of Ru", "125 to 625 °C": "no growth of Ru, with solid C favoured", "650 °C": "no growth of Ru"}, "°C": [100, 150, 200, 250, 300, 350, 400], "Ru in a cycle": [0, 0, 0, 0, 0, 0, 0], "Ru from the precursor alone, with no sink for its carbon": [0, 0, 0, 0, 0, 0, 0], "Ru from the precursor alone, if its residues can form solids, and its carbon graphite, with no barrier": [0, 0, 0, 0, 0, 0, 0], "C left in broken ligands by its first dose": [0, 0, 0, 0, 0, 0, 0], "at_400_°C_where_the_cycles_give_no_growth": {"left_on_each_nm2": {"I*": 4.4, "C*": 3.9}}}, "rev-vdW-DF2, if every adsorbate crowds every other": {"50 to 500 °C": "no growth of Ru, with solid C favoured", "525 to 650 °C": "self-limited growth, with solid C favoured"}, "rev-vdW-DF2, if a metal atom can join or leave the film with one halogen, as at a kink": {"50 to 400 °C": "no growth of Ru, with solid C favoured", "425 to 650 °C": "self-limited growth, with solid C favoured"}}, "one_simulated_cycle": {"about": "Cycle 4 of rev-vdW-DF2's simulation at 425 °C, on each nm². Only the largest amounts are given.", "doses": [{"dose": "Ru(EtCp)(dmpd)", "gases_given_off_less_taken_up": {"H2(g)": 1.2, "Ru(EtCp)(dmpd)(g)": -0.19}, "left_after_its_purge": {"I*": 6.6, "CCHCHC*": 1.7, "CCHCHC(C)CHC*": 1.5, "CCHC*": 0.47, "CCHCHCCHC*": 0.075}}, {"dose": "CH3CH2I", "gases_given_off_less_taken_up": {"CH3CH2I(g)": -1.5, "C2H4(g)": 1.4, "H2(g)": 0.9, "I2(g)": 0.55, "I(g)": 0.15}, "left_after_its_purge": {"I*": 6.9, "CCHCHC(C)CHC*": 1.6, "CCHCHC*": 1.5, "CCHC*": 0.43, "CCHCHCCHC*": 0.068}}, {"dose": "H2", "gases_given_off_less_taken_up": {"H2(g)": -2.5, "CH4(g)": 0.77, "C2H2(g)": 0.52, "C2H4(g)": 0.47, "HI(g)": 0.25, "CH3CCH(g)": 0.011, "I(g)": 0.007}, "left_after_its_purge": {"I*": 6.6, "CCHCHC*": 2.4, "CCHC*": 1.1, "CCHCHC(C)CHC*": 0.4, "C*": 0.35, "CCHCHCCHC*": 0.067}}]}, "simulated_window_up_to_400_°C": {"rev-vdW-DF2": "none", "r²SCAN+rVV10": "none", "optB88-vdW": "none", "RPBE": "none", "agreement": "No functional has one.", "rev-vdW-DF2, if every adsorbate crowds every other": "none", "rev-vdW-DF2, if a metal atom can join or leave the film with one halogen, as at a kink": "none", "self-limited growth, without the window's other conditions": {"rev-vdW-DF2": "none", "r²SCAN+rVV10": "300 to 400 °C", "optB88-vdW": "none", "RPBE": "none"}}}